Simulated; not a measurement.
{"subject": "A step of wet etching: the Si–O bond of Si(NH₂)₃–OSiH₃, attacked in water by F⁻, with 3 further water molecules", "context": "The cluster is a free molecule that stands for one site of silicon oxynitride, with no lattice to hold it. The etchant is met in ammonium fluoride and buffered HF. Clusters and etchants are crossed systematically, so this needn't be a workable etch, and one step's rate isn't a film's etch rate.", "cluster_smiles": "N[Si:1](N)(N)[O:2][SiH3]", "etchant_smiles": "[F-:3]", "numbered_atoms": "1 is the centre, 2 leaves it, and 3 or an atom like it attacks. Protons on N, O, S and halogens are free to move, so the names are of the starting forms.", "total_charge": -1, "method": {"search": "A learned potential (OrbMol-v2), with a correction for the solvent that we fitted to DFT, searched at random for the complexes, intermediates and saddles, with protons passing directly or by way of the other molecules. It kept only paths on which the named etchant breaks the named bond, though a water may bind the centre too, and which leave the cluster's other bonds whole. So an attack by another of the molecules, on another bond or on a capping group may be faster. Most of that search ran on a quicker network that we taught to copy the potential, which then refined the lowest. All structures are closed shells, so no path by way of radicals, or of the solid's own electrons and holes, was searched.", "structures_and_vibrations": "B3LYP-D4 in PySCF, in a C-PCM continuum of water with SMD's radii (but at least 2 Å for metals), then converged the lowest candidates, followed each saddle downhill to both its ends by relaxations in short steps, and gave the vibrations, by differences of its forces. Its basis is def2-SVP on H to F, and def2-TZVP on heavier atoms without the main groups' f functions, with diffuse functions on N, chalcogens and halogens. Every structure, vibration and energy here is from DFT or beyond. ", "energies": "Final energies are single points by PySCF, in the def2-TZVPD basis with density fitting, in SMD's continuum of water at 25 °C, with SMD18's radii for Br and I and at least 2 Å for each metal. Elements past Kr have def2's scalar-relativistic core potentials, and there is no other relativity, no spin–orbit coupling and no counterpoise correction. The second continuum is C-PCM, with 1.2 times the van der Waals radii (1.32 Å for H, and at least 2.4 Å for metals) and no surface tensions. The values in a vacuum are on the same structures. There most ions with two or more negative charges don't bind their last electrons, which only the basis holds in. CCSD(T) is a composite estimate of its basis limit in a vacuum, with ωB97M-V's solvation energy added: Hartree–Fock in quadruple zeta, MP2's correlation extrapolated from triple and quadruple zeta (both by PySCF), and Psi4's DLPNO-CCSD(T) less its local MP2 in triple zeta, with its normal cut-offs, but for a tight one on pairs and looser ones on triples. The bases are jun-cc-pV(n+d)Z for H, B to F and Al to Cl, cc-pwCVnZ for the d block, and aug-cc-pwCVnZ less its highest diffuse shell for the heavier p block, with core potentials from Cu on. The d block's outer cores and the heavier p block's d shells are correlated, and other cores are frozen. On 14 small reactions of ours, the local approximation was 0.014 eV (0.6% of their mean size) from canonical CCSD(T) on average, and at most 0.04 eV (3%), and bound every complex a little too weakly.", "charges_and_bond_orders": "Charges, Wiberg's bond orders (both in intrinsic atomic orbitals) and frontier levels are ωB97M-V's in SMD. Atoms are numbered by their lines in that point's own structure, and angles are in degrees.", "free_energies": "A free energy adds to each method's energy the zero-point and thermal terms of a rigid rotor and harmonic oscillator, with Grimme's free-rotor entropy for soft modes, at 1 mol/L. Each state is the lowest arrangement that was found for it, with no symmetry number or entropy of conformers, so values are for one bond. Changes of conformer and of hydrogen bonds, the moves of protons away from an intermediate's centre or within the reactants' and products' complexes, and a metal's uptake of water are all taken to be fast.", "barriers_and_rates": "The barrier is the largest rise in free energy along the path, from the separate reactants, their complex, or any intermediate that is reached before that rise's top. B3LYP-D4, with estimated thermal terms, judges which minima off the path are so reached. But where such a minimum seemed deep enough to raise the barrier, and its way in lay within about 30 kJ/mol of that top, ωB97M-V at 25 °C settles it for all methods. Every method's barrier is along the path that is lowest by ωB97M-V, which needn't be its own lowest. Rates are Eyring's, with no tunnelling or recrossing. The continuum is that of pure water at 25 °C at every temperature, which is a rough stand-in for a hot or concentrated bath, and its own entropy is counted in the energy. Bringing molecules together costs a gas's entropy here, so a barrier from the separate reactants probably grows too fast with temperature, by roughly 15 kJ/mol in 100 K, and these rates give no reliable activation energy."}, "known_errors": "These calculations missed their check against measurements, in every method. On 31 measured rates of molecules in water, ωB97M-V's barriers are 13 kJ/mol (17%) off on average, which is over a hundredfold in rate. It orders 49 of 53 clearly different pairs of molecules' rates rightly, but its differences are about as far off as the measured ones are large. Against 19 etch rates of Si, Ge and their compounds, each taken as one site's barrier, it's 27 kJ/mol (30%) off, and orders only 16 of 21 clear pairs rightly, so it doesn't predict selectivities. Its 22 activation energies are 30 kJ/mol (51%) too low on average. No molecule tested an oxidation, fluoride's attack on Si, or any bond of Si or Ge but Si–O, and nothing tested HfO₂, ZrO₂, a low-k film or any III–V compound but AlN. For Si–O bonds, ωB97M-V's barriers are 13 kJ/mol (19%) too high on average for four methylsiloxanes with H₃O⁺ and OH⁻, but 30 (30%) too low against six etch rates of silica. In our own tests, three new searches in place of the one, with an earlier and less thorough way of following them up, moved 102 barriers by 4 kJ/mol (6%) on average, 13 of them by over 10, and by at most 26. Converging and vibrating the structures again in a triple-zeta basis on every atom moved 21 smaller cases' barriers by 1.2 kJ/mol (1.4%) on average, and by at most 4. The forces leave out the grid's response. Adding it, on a finer grid, moved 34 structures' free energies by 0.3 kJ/mol on average (0.4% of a typical barrier), and by at most 3.", "separate_reactants": {"about": "The zero of every level is the cluster alone at 1 mol/L, and the etchant together with its waters at 1 mol/L, each in the continuum.", "cluster": {"centre": "Si2", "centre's_charge": 1.79, "centre's_neighbours": [{"atoms": "Si2–O5", "group": "O(Si), which leaves", "length_ang": 1.659, "bond_order": 0.67, "charge": -1.03, "hydrogen_bonds_accepted": 0}, {"atoms": "Si2–N1", "group": "NH₂", "length_ang": 1.719, "bond_order": 0.79, "charge": -1.06, "hydrogen_bonds_accepted": 0, "angle_from_the_leaving_atom": 104}, {"atoms": "Si2–N3", "group": "NH₂", "length_ang": 1.704, "bond_order": 0.83, "charge": -1.06, "hydrogen_bonds_accepted": 0, "angle_from_the_leaving_atom": 118}, {"atoms": "Si2–N4", "group": "NH₂", "length_ang": 1.715, "bond_order": 0.81, "charge": -1.06, "hydrogen_bonds_accepted": 0, "angle_from_the_leaving_atom": 103}], "highest_filled_eV": -9.337, "lowest_empty_eV": 0.83}, "etchant_with_its_waters": {"molecules": "F⁻ + 3 H₂O", "highest_filled_eV": -11.043, "imaginary_modes_counted_as_real_per_cm": ["44i"]}}, "mechanism": "associative: the centre takes a new group, and the bond breaks afterwards", "lowest_path_found": [{"point": "the reactants' complex", "molecules": "Si₂H₉N₃O + F⁻ + 3 H₂O", "free_energy_at_25_C_kJ_per_mol": {"ωB97M-V": 35.7, "PBE0-D3(BJ)": 28.6, "r²SCAN-D4": 27.7, "LC-ωPBE-D3(BJ)": 36.1, "CCSD(T)": 39.7, "ωB97M-V in C-PCM": 43.7}, "energy_without_thermal_terms_by_ωB97M-V_kJ_per_mol": -38.8, "centre": "Si2", "centre's_charge": 1.81, "centre's_neighbours": [{"atoms": "Si2–O5", "group": "O(Si), which leaves", "length_ang": 1.651, "bond_order": 0.7, "charge": -1.01, "hydrogen_bonds_accepted": 0}, {"atoms": "Si2–N1", "group": "NH₂", "length_ang": 1.722, "bond_order": 0.79, "charge": -1.03, "hydrogen_bonds_accepted": 1, "angle_from_the_leaving_atom": 111}, {"atoms": "Si2–N3", "group": "NH₂", "length_ang": 1.721, "bond_order": 0.79, "charge": -1.03, "hydrogen_bonds_accepted": 1, "angle_from_the_leaving_atom": 111}, {"atoms": "Si2–N4", "group": "NH₂", "length_ang": 1.72, "bond_order": 0.79, "charge": -1.02, "hydrogen_bonds_accepted": 1, "angle_from_the_leaving_atom": 109}]}, {"point": "saddle 1", "what": "Between the two ends of its descents, Si2–F7 forms.", "unstable_mode_per_cm": "121i", "that_mode_mostly_changes": ["Si2–F7"], "free_energy_at_25_C_kJ_per_mol": {"ωB97M-V": 52.6, "PBE0-D3(BJ)": 56.0, "r²SCAN-D4": 47.7, "LC-ωPBE-D3(BJ)": 58.8, "CCSD(T)": 58.7, "ωB97M-V in C-PCM": 56.0}, "energy_without_thermal_terms_by_ωB97M-V_kJ_per_mol": -15.8, "centre": "Si2", "centre's_charge": 1.77, "centre's_neighbours": [{"atoms": "Si2–O5", "group": "O(Si), which leaves", "length_ang": 1.683, "bond_order": 0.65, "charge": -1.03, "hydrogen_bonds_accepted": 0}, {"atoms": "Si2–N1", "group": "NH₂", "length_ang": 1.727, "bond_order": 0.78, "charge": -1.05, "hydrogen_bonds_accepted": 0, "angle_from_the_leaving_atom": 101}, {"atoms": "Si2–N3", "group": "NH₂", "length_ang": 1.747, "bond_order": 0.73, "charge": -1.0, "hydrogen_bonds_accepted": 1, "angle_from_the_leaving_atom": 101}, {"atoms": "Si2–N4", "group": "NH₂", "length_ang": 1.724, "bond_order": 0.8, "charge": -1.05, "hydrogen_bonds_accepted": 0, "angle_from_the_leaving_atom": 100}, {"atoms": "Si2–F7", "group": "F", "length_ang": 2.436, "bond_order": 0.14, "charge": -0.7, "hydrogen_bonds_accepted": 2, "angle_from_the_leaving_atom": 179}]}, {"point": "intermediate 1", "what": "an adduct", "molecules": "Si₂H₉N₃OF⁻ + 3 H₂O", "free_energy_at_25_C_kJ_per_mol": {"ωB97M-V": 31.4, "PBE0-D3(BJ)": 28.1, "r²SCAN-D4": 22.8, "LC-ωPBE-D3(BJ)": 34.9, "CCSD(T)": 31.6, "ωB97M-V in C-PCM": 33.6}, "energy_without_thermal_terms_by_ωB97M-V_kJ_per_mol": -47.5, "centre": "Si2", "centre's_charge": 1.79, "centre's_neighbours": [{"atoms": "Si2–O5", "group": "O(Si), which leaves", "length_ang": 1.777, "bond_order": 0.52, "charge": -1.05, "hydrogen_bonds_accepted": 0}, {"atoms": "Si2–N1", "group": "NH₂", "length_ang": 1.766, "bond_order": 0.72, "charge": -1.0, "hydrogen_bonds_accepted": 1, "angle_from_the_leaving_atom": 92}, {"atoms": "Si2–N3", "group": "NH₂", "length_ang": 1.765, "bond_order": 0.71, "charge": -1.0, "hydrogen_bonds_accepted": 1, "angle_from_the_leaving_atom": 91}, {"atoms": "Si2–N4", "group": "NH₂", "length_ang": 1.772, "bond_order": 0.71, "charge": -0.99, "hydrogen_bonds_accepted": 1, "angle_from_the_leaving_atom": 92}, {"atoms": "Si2–F7", "group": "F", "length_ang": 1.77, "bond_order": 0.43, "charge": -0.69, "hydrogen_bonds_accepted": 0, "angle_from_the_leaving_atom": 180}]}, {"point": "saddle 2", "what": "Between the two ends of its descents, Si2–O5 breaks.", "unstable_mode_per_cm": "99i", "that_mode_mostly_changes": ["Si2–O5"], "free_energy_at_25_C_kJ_per_mol": {"ωB97M-V": 69.3, "PBE0-D3(BJ)": 69.2, "r²SCAN-D4": 60.5, "LC-ωPBE-D3(BJ)": 77.6, "CCSD(T)": 73.6, "ωB97M-V in C-PCM": 71.4}, "energy_without_thermal_terms_by_ωB97M-V_kJ_per_mol": 3.2, "centre": "Si2", "centre's_charge": 1.84, "centre's_neighbours": [{"atoms": "Si2–O5", "group": "O(Si), which leaves", "length_ang": 2.714, "bond_order": 0.1, "charge": -1.06, "hydrogen_bonds_accepted": 2}, {"atoms": "Si2–N1", "group": "NH₂", "length_ang": 1.735, "bond_order": 0.74, "charge": -1.01, "hydrogen_bonds_accepted": 1, "angle_from_the_leaving_atom": 78}, {"atoms": "Si2–N3", "group": "NH₂", "length_ang": 1.713, "bond_order": 0.81, "charge": -1.05, "hydrogen_bonds_accepted": 0, "angle_from_the_leaving_atom": 79}, {"atoms": "Si2–N4", "group": "NH₂", "length_ang": 1.713, "bond_order": 0.81, "charge": -1.05, "hydrogen_bonds_accepted": 0, "angle_from_the_leaving_atom": 81}, {"atoms": "Si2–F7", "group": "F", "length_ang": 1.649, "bond_order": 0.57, "charge": -0.62, "hydrogen_bonds_accepted": 0, "angle_from_the_leaving_atom": 177}], "other_imaginary_modes_counted_as_real_per_cm": ["14i"]}, {"point": "the products' complex", "molecules": "SiH₈N₃OF + SiH₃O⁻ + 2 H₂O", "free_energy_at_25_C_kJ_per_mol": {"ωB97M-V": 11.0, "PBE0-D3(BJ)": 8.5, "r²SCAN-D4": -2.8, "LC-ωPBE-D3(BJ)": 17.1, "CCSD(T)": 11.1, "ωB97M-V in C-PCM": 12.5}, "energy_without_thermal_terms_by_ωB97M-V_kJ_per_mol": -67.6, "centre": "Si2", "centre's_charge": 1.81, "centre's_neighbours": [{"atoms": "Si2–O5", "group": "O(Si), which leaves", "length_ang": 3.786, "bond_order": 0, "charge": -1.05, "hydrogen_bonds_accepted": 3}, {"atoms": "Si2–N1", "group": "NH₃", "length_ang": 2.041, "bond_order": 0.38, "charge": -0.78, "hydrogen_bonds_accepted": 0}, {"atoms": "Si2–N3", "group": "NH₂", "length_ang": 1.725, "bond_order": 0.81, "charge": -1.05, "hydrogen_bonds_accepted": 0}, {"atoms": "Si2–N4", "group": "NH₂", "length_ang": 1.754, "bond_order": 0.73, "charge": -1.02, "hydrogen_bonds_accepted": 1}, {"atoms": "Si2–F7", "group": "F", "length_ang": 1.72, "bond_order": 0.48, "charge": -0.67, "hydrogen_bonds_accepted": 0}, {"atoms": "Si2–O10", "group": "OH", "length_ang": 1.667, "bond_order": 0.71, "charge": -0.97, "hydrogen_bonds_accepted": 0}]}], "barrier": {"at_25_C_kJ_per_mol": {"ωB97M-V": 69.3, "PBE0-D3(BJ)": 69.2, "r²SCAN-D4": 60.5, "LC-ωPBE-D3(BJ)": 77.6, "CCSD(T)": 73.6, "ωB97M-V in C-PCM": 71.4}, "range_over_the_methods_kJ_per_mol": 17.1, "that_range_as_percent_of_ωB97M-V's_barrier": 25, "by_ωB97M-V_it_runs": "from the separate reactants to saddle 2", "its_parts_by_ωB97M-V_kJ_per_mol": {"energy_in_a_vacuum": -56.1, "the_continuum": 59.3, "zero_point_energy": 9.4, "thermal_enthalpy": -2.9, "minus_T_times_entropy": 59.6}, "the_same_rise_by_the_structures'_B3LYP-D4_kJ_per_mol": 82.4}, "rates": [{"celsius": 25, "barrier_by_ωB97M-V_kJ_per_mol": 69.3, "log10_of_the_rate_per_second_with_1_mol_per_L_of_etchant": {"ωB97M-V": 0.6, "PBE0-D3(BJ)": 0.7, "r²SCAN-D4": 2.2, "LC-ωPBE-D3(BJ)": -0.8, "CCSD(T)": -0.1, "ωB97M-V in C-PCM": 0.3}, "log10_of_the_dilute_rate_constant_from_the_separate_reactants_by_ωB97M-V_L_per_mol_s": 0.6}, {"celsius": 80, "barrier_by_ωB97M-V_kJ_per_mol": 80.1, "log10_of_the_rate_per_second_with_1_mol_per_L_of_etchant": {"ωB97M-V": 1.0, "PBE0-D3(BJ)": 1.0, "r²SCAN-D4": 2.3, "LC-ωPBE-D3(BJ)": -0.2, "CCSD(T)": 0.4, "ωB97M-V in C-PCM": 0.7}}], "net_reaction": {"about": "That bond's reaction with the neutral reagent, between separate molecules in the continuum with no explicit water, each at 1 mol/L but for water, which is pure. Against eight measured equilibria, ωB97M-V's net reactions are 28 kJ/mol (109%) too favourable for the four in which HF replaces a borate's OH, and 6 (47%) off on average for the rest. Against the NBS tables (Wagman et al., J. Phys. Chem. Ref. Data 11, Suppl. 2, 1982), ωB97M-V in SMD hydrates a lone HF 14 kJ/mol (43%) too weakly, and a water 4 kJ/mol (16%) too strongly, which by itself makes the side with HF too high.", "smiles": "F + N[Si](N)(N)O[SiH3] >> N[Si](N)(N)F + O[SiH3]", "free_energy_at_25_C_kJ_per_mol": {"ωB97M-V": -39.3, "PBE0-D3(BJ)": -36.9, "r²SCAN-D4": -40.5, "LC-ωPBE-D3(BJ)": -37.2, "CCSD(T)": -36.2, "ωB97M-V in C-PCM": -35.8}, "energy_without_thermal_terms_by_ωB97M-V_kJ_per_mol": -28.2}, "other_saddles_or_held_points": {"about": "These are the structures' own B3LYP-D4 energies, with no thermal terms, above the reactants' complex. None is on the paths above.", "list": [{"between": ["an adduct", "an adduct"], "is_a_saddle": true, "energy_kJ_per_mol": 40.4, "changing_bonds_ang": ["N–H 1.35", "O–H 1.18"]}, {"between": ["the reactants' complex", "an adduct"], "is_a_saddle": true, "energy_kJ_per_mol": 59.0, "changing_bonds_ang": ["Si–O 2.28", "F–H 1.39", "O–H 1.05"]}, {"between": ["an adduct", "an adduct"], "is_a_saddle": true, "energy_kJ_per_mol": 68.6, "changing_bonds_ang": ["Si–F 2.36"]}, {"between": ["the products' complex", "an adduct"], "is_a_saddle": true, "energy_kJ_per_mol": 69.8, "changing_bonds_ang": ["Si–O 2.70"]}, {"between": ["an adduct", "an adduct"], "is_a_saddle": true, "energy_kJ_per_mol": 83.8, "changing_bonds_ang": ["N–H 1.18", "O–H 1.36"]}]}, "starts_in_the_search": 8980, "series": ["Si–OSiH₃, with OH or NH₂ on the centre, in which what changes is the number of NH₂ groups on the centre", "Si(NH₂)₃ bound to SiH₃ through a bridge, in which what changes is the bridge", "Si(NH₂)₃–OSiH₃ with each etchant"], "structures_ang": {"the separate cluster": ["N 0.515 0.556 1.552", "Si 0.456 -0.465 0.170", "N 1.905 -0.155 -0.669", "N 0.337 -2.172 0.287", "O -0.969 -0.055 -0.574", "Si -1.861 1.277 -0.934", "H 1.341 0.540 2.148", "H -0.322 0.682 2.118", "H 2.292 0.783 -0.733", "H 2.198 -0.735 -1.451", "H 1.093 -2.695 0.724", "H -0.562 -2.594 0.513", "H -2.486 1.834 0.292", "H -1.013 2.325 -1.558", "H -2.925 0.875 -1.884"], "the reactants' complex": ["N 0.424 0.077 -1.558", "Si -0.788 -0.185 -0.364", "N -0.692 1.079 0.800", "N -0.476 -1.686 0.415", "O -2.285 -0.226 -1.057", "Si -3.539 0.644 -1.665", "F 3.367 -0.111 1.566", "O 1.176 0.368 2.931", "O 2.698 1.491 -0.405", "O 2.385 -2.257 0.416", "H 0.179 0.654 -2.364", "H 0.935 -0.745 -1.881", "H -1.536 1.319 1.321", "H -0.220 1.937 0.514", "H -0.628 -1.719 1.423", "H -0.868 -2.529 -0.007", "H -3.191 1.176 -3.006", "H -4.714 -0.251 -1.779", "H -3.864 1.778 -0.764", "H 2.020 0.185 2.437", "H 0.528 0.591 2.224", "H 1.915 1.037 -0.795", "H 2.974 0.898 0.343", "H 2.782 -1.456 0.851", "H 1.419 -2.070 0.402"], "saddle 1": ["N 0.322 -1.167 0.388", "Si -0.630 0.270 0.489", "N -0.446 1.288 -0.919", "N -0.876 1.101 1.980", "O -2.175 -0.354 0.248", "Si -2.915 -1.377 -0.792", "F 1.596 1.204 0.810", "O 3.027 0.565 -1.294", "O 2.543 0.224 2.999", "O 0.771 -0.076 -2.979", "H 1.308 -1.103 0.622", "H -0.081 -2.009 0.796", "H -1.322 1.714 -1.224", "H 0.249 2.025 -0.805", "H -0.053 1.418 2.485", "H -1.563 0.708 2.620", "H -2.568 -2.790 -0.489", "H -4.383 -1.209 -0.650", "H -2.531 -1.091 -2.198", "H 2.344 0.295 -1.942", "H 2.501 0.812 -0.486", "H 2.170 0.598 2.149", "H 1.876 -0.412 3.296", "H 0.580 -1.018 -2.862", "H 0.256 0.381 -2.244"], "intermediate 1": ["N -1.427 0.082 0.254", "Si 0.036 0.854 -0.364", "N 0.388 2.513 0.125", "N 1.043 0.008 -1.550", "O 1.005 0.221 0.984", "Si 1.347 -1.199 1.682", "F -0.933 1.477 -1.708", "O -1.623 3.286 1.884", "O 0.529 -2.629 -2.160", "O -1.783 -2.578 -0.571", "H -1.472 -0.039 1.264", "H -1.002 -2.726 -1.148", "H 1.245 2.645 0.661", "H 0.339 3.216 -0.611", "H 1.023 0.408 -2.487", "H 2.016 -0.108 -1.270", "H 2.396 -1.000 2.720", "H 0.162 -1.802 2.356", "H 1.862 -2.208 0.713", "H -0.903 2.991 1.249", "H -2.218 2.524 1.940", "H -1.659 -1.632 -0.274", "H 0.704 -1.666 -1.912", "H 1.229 -3.127 -1.711", "H -2.303 0.490 -0.068"], "saddle 2": ["N -1.094 -0.735 -1.235", "Si -0.881 0.959 -0.926", "N 0.698 1.596 -1.107", "N -1.882 1.575 0.320", "O 0.384 -0.158 1.199", "Si 0.964 0.758 2.387", "F -1.584 1.600 -2.272", "O -1.283 -2.068 1.881", "O 1.016 -1.683 -2.767", "O 2.206 -1.598 -0.141", "H -2.002 -0.969 -1.643", "H -0.945 -1.339 -0.428", "H 1.052 1.692 -2.058", "H 1.426 1.242 -0.493", "H -2.012 2.585 0.365", "H -1.740 1.205 1.257", "H -0.087 1.595 3.051", "H 1.600 -0.038 3.486", "H 2.014 1.718 1.920", "H -2.159 -1.656 1.885", "H -0.650 -1.318 1.647", "H 0.212 -1.312 -2.297", "H 1.344 -0.952 -3.312", "H 1.883 -1.640 -1.063", "H 1.519 -1.058 0.344"], "the products' complex": ["N 0.983 -0.007 -1.558", "Si -1.036 0.296 -1.554", "N -1.031 -0.228 -3.198", "N -0.718 1.925 -0.987", "O 0.244 -0.769 1.846", "Si 0.048 -1.867 3.005", "F -2.728 0.602 -1.619", "O -0.741 1.749 1.881", "O 2.441 0.382 1.069", "O -1.197 -0.871 -0.374", "H 1.450 0.201 -0.661", "H 1.466 0.546 -2.272", "H -0.203 -0.442 -3.744", "H -0.397 0.822 1.972", "H -1.446 2.609 -1.184", "H 0.191 2.348 -1.166", "H -0.695 -1.337 4.194", "H -0.723 -3.066 2.545", "H 1.347 -2.391 3.536", "H -1.863 -0.153 -3.773", "H -0.759 1.871 0.898", "H 1.192 -0.988 -1.762", "H 3.148 -0.279 1.043", "H -0.606 -0.843 0.433", "H 1.634 -0.109 1.428"]}, "run_times": ["search by a learned potential (OrbMol-v2) plus a model of solvation (25 atoms): 623 s on 32 vCPUs (Intel Xeon).", "convergence of saddles, with the descents to their ends, by B3LYP-D4 in C-PCM water, in PySCF, 7 runs (25 atoms): 375 to 719 s each on 8 vCPUs (AMD EPYC, Intel Xeon).", "relaxation of the lowest candidates by B3LYP-D4 in C-PCM water, in PySCF, 3 runs (25 atoms): 342 to 459 s each on 8 vCPUs (AMD EPYC, Intel Xeon).", "vibrations by B3LYP-D4 in C-PCM water, in PySCF, 6 runs (15 to 25 atoms): 116 to 727 s each on 16 vCPUs (AMD EPYC, Intel Xeon).", "search by a learned potential (OrbMol-v2) plus a model of solvation, 3 runs (10 to 15 atoms): 122 to 170 s each on 16 vCPUs (AMD EPYC, Intel Xeon).", "relaxation of the lowest candidates by B3LYP-D4 in C-PCM water, in PySCF, 5 runs (2 to 15 atoms): 12 to 290 s each on 4 vCPUs (AMD EPYC, Intel Xeon).", "vibrations by B3LYP-D4 in C-PCM water, in PySCF, 4 runs (2 to 11 atoms): 7 to 154 s each on 4 vCPUs (AMD EPYC, Intel Xeon).", "search by a learned potential (OrbMol-v2) plus a model of solvation, 2 runs (2 to 6 atoms): 11 to 18 s each on 4 vCPUs (AMD EPYC).", "def2-TZVPD single points in PySCF, in four functionals in SMD water, and in ωB97M-V also in C-PCM and a vacuum, 10 runs (2 to 25 atoms): 11 to 788 s each on 4 vCPUs (AMD EPYC, Intel Xeon)."]}